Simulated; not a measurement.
{"formula": "TiS2", "space_group": "Fd-3m", "property": "band gap", "method": {"name": "HSE06, without phonons or spin–orbit coupling, but for the values that name the coupling", "program": "dft"}, "notes": ["The change that spin–orbit coupling makes to the gap is from HSE06 made self-consistent with it.", "The remaining notes are on the crystal's structure and ground state.", "A real form can lie above another if it is made at high pressure or temperature. DFT can also misrank two forms, as r²SCAN puts rutile above anatase, and hcp Co above bcc."], "caution": "Some of these results are doubtful; see the notes after them.", "structure": {"origin_choice": 2, "cell": {"a": 9.813}, "sites": [["Ti", "16c", 0, 0, 0], ["S", "32e", 0.2473, 0.2473, 0.2473]], "relaxed_in": "r²SCAN", "starting_structure": "a calculated one from the Materials Project"}, "values": {"band_gap_eV": 0.25, "gap_type": "direct", "valence_top_at": "Γ", "conduction_bottom_at": "Γ", "least_direct_gap_eV": 0.25, "band_gap_with_spin_orbit_eV": 0.21, "least_direct_gap_with_spin_orbit_eV": 0.21}, "measured": ["Measured on TiS2 (1T, P-3m1): band gap 0.17 eV.", "Measured on TiS2 (CdI2 type, P-3m1): band gap 0.3 eV (single crystal).", "Measured on TiS2 (P-3m1): band gap 0.2 eV (approximate, degenerate semiconductor)."], "ground_state": {"method": "r²SCAN", "program": "dft", "energy_above_hull_meV_per_atom": 17, "band_gap_eV": 0.0, "magnetic_order": "none"}, "notes_on_the_results": {"notes": ["In so narrow a gap the coupling may have inverted the bands, which this calculation doesn't check.", "The remaining notes are on the crystal's structure and ground state.", "The crystal lies 17 meV per atom above another structure of this formula, one from the Materials Project in space group P-3m1.", "The ground state's bands, in r²SCAN, touch or overlap only slightly, and that functional can close a real gap."], "on_the_method": {"known_error": "In our tests on 27 semiconductors to which it gave under 1 eV, HSE06 missed the measured gap by 0.2 eV on average."}}, "run_times": {"this_property": ["HSE06 single point with band energies, 2 runs (12 atoms, 4×4×4 k-mesh): 31 s (bands at 1 k-point) and 43 s (bands at 2 k-points) on 16 vCPUs (AMD EPYC).", "HSE06 single point (12 atoms, 4×4×4 k-mesh): 33 s on 16 vCPUs (Intel Xeon).", "r²SCAN+SOC single point with band energies (12 atoms, 5×5×5 k-mesh, with a search for the band edges): 98 s on 16 vCPUs (Intel Xeon).", "HSE06+SOC single point with band energies, 2 runs (12 atoms, 4×4×4 k-mesh): 76 s (bands at 1 k-point) and 94 s (bands at 2 k-points) on 32 vCPUs (AMD EPYC).", "Together these used 2.4 vCPU-hours."]}}